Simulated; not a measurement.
{"material": "amorphous As₃₀Sb₁₅Ga₅Se₅₀", "nominal_atomic_percent": {"As": 30.0, "Ga": 5.0, "Sb": 15.0, "Se": 50.0}, "how_its_cells_were_made": "A learned potential (a NEP) cooled 6 melts of about 100 atoms (starting temperature 1200 K) at 0.7 K/ps, under 0.3 GPa, and another, PET-MAD, annealed them. VASP, in r²SCAN+rVV10 without spin, then relaxed each glass's atoms and volume at 0 K. The melts were cooled under a load, which was chosen to bring six trial glasses near their measured densities. So fast a quench leaves more disorder than a real glass has, and the composition may really crystallise or unmix.", "cell": "Number 3 of 6. One cell's values scatter about the glass's.", "atoms_in_the_cell": {"As": 30, "Ga": 5, "Sb": 15, "Se": 50}, "structure": {"method": "A learned potential's quench, last relaxed in r²SCAN+rVV10 by our DFT code.", "cubic_cell_side_angstrom": 14.206, "positions_angstrom": {"As": [[0.11, 1.29, 8.94], [4.01, 9.9, 9.84], [13.49, 1.89, 13.82], [1.5, 8.41, 3.38], [3.45, 1.24, 9.99], [4.28, 4.05, 7.95], [12.9, 12.63, 10.85], [13.4, 5.88, 0.34], [1.35, 6.33, 7.92], [11.06, 2.15, 13.56], [10.77, 11.4, 10.49], [0.36, 9.57, 9.02], [6.59, 11.66, 7.53], [13.64, 3.52, 1.42], [7.97, 13.53, 8.62], [9.97, 13.6, 7.05], [12.32, 8.68, 8.96], [11.78, 6.83, 6.09], [11.0, 8.96, 4.45], [11.39, 9.11, 11.23], [13.22, 5.3, 7.71], [0.42, 10.89, 11.1], [10.77, 1.75, 1.87], [8.55, 7.34, 1.84], [11.28, 10.75, 8.16], [10.41, 8.98, 1.57], [6.7, 8.06, 8.91], [4.55, 13.16, 7.52], [6.44, 10.41, 9.71], [4.46, 1.62, 12.2]], "Ga": [[2.36, 5.45, 1.61], [7.28, 11.04, 0.19], [10.53, 12.85, 0.32], [5.31, 4.2, 0.07], [13.22, 11.14, 2.79]], "Sb": [[4.23, 3.7, 4.48], [1.57, 11.48, 0.5], [0.03, 3.58, 11.87], [4.57, 13.84, 1.66], [9.29, 5.38, 3.69], [3.16, 9.57, 6.51], [5.82, 9.1, 3.16], [8.72, 10.1, 5.33], [4.26, 8.55, 13.39], [12.08, 2.12, 5.28], [6.85, 4.46, 10.93], [7.78, 1.02, 13.73], [0.88, 0.38, 2.98], [6.63, 0.75, 5.25], [10.24, 5.95, 9.58]], "Se": [[10.39, 0.05, 12.55], [1.78, 3.12, 1.54], [6.92, 1.27, 7.75], [3.67, 10.12, 1.21], [4.47, 10.75, 4.63], [11.87, 5.62, 4.01], [13.78, 8.98, 1.95], [4.46, 13.28, 9.92], [1.3, 11.95, 3.16], [9.04, 14.18, 1.77], [1.08, 7.51, 10.03], [4.6, 7.56, 10.06], [2.22, 4.51, 9.2], [6.83, 3.28, 4.78], [5.78, 1.97, 1.25], [10.71, 1.66, 7.47], [13.34, 9.49, 12.52], [9.18, 3.67, 10.09], [12.39, 5.33, 12.45], [1.17, 6.08, 3.6], [10.25, 7.08, 0.18], [7.47, 4.76, 13.4], [3.79, 3.89, 12.43], [9.68, 10.7, 13.9], [9.61, 3.83, 1.6], [13.83, 0.16, 5.32], [11.86, 11.14, 4.74], [12.61, 2.59, 10.07], [14.02, 3.6, 6.31], [8.25, 7.33, 10.64], [6.64, 1.78, 11.11], [12.73, 12.87, 1.18], [6.47, 12.99, 13.23], [9.02, 13.88, 4.91], [1.42, 6.36, 13.81], [3.79, 10.73, 12.11], [2.49, 13.92, 0.11], [3.45, 2.29, 6.53], [0.74, 9.07, 5.57], [9.22, 9.56, 7.84], [2.46, 11.97, 7.14], [1.3, 0.75, 10.97], [6.8, 8.87, 13.5], [3.36, 0.51, 3.87], [4.73, 5.79, 1.74], [4.33, 5.72, 6.24], [13.3, 13.32, 8.59], [7.25, 8.0, 5.08], [7.22, 11.21, 2.61], [9.76, 5.83, 6.99]]}}, "density": {"method": "The volume that VASP's r²SCAN+rVV10 gave after the learned potential's quench.", "known_error": "It was about 4% under the measured density in 32 chalcogenide glasses and films.", "g_per_cm3": 4.85}, "thermal_conductivity": {"method": "Calculated by the harmonic theory of Allen and Feldman, in r²SCAN+rVV10 without spin, by our plane-wave PAW DFT code. That relaxed the cell's atoms again at its volume, to 0.003 eV/Å, and found its force constants by perturbation theory, at 420 eV and Γ. They were interpolated to 4×4×4 wavevectors, with the long-ranged forces of the Born charges. A mode's diffusivity sums its couplings to the others by the heat flux, and we gave that sum's delta function a Gaussian's standard deviation of 0.37 meV, which is four spacings of the lower half of the modes. The modes have Bose–Einstein statistics, and the structure is frozen at every temperature. Anharmonicity, the long free paths of sound waves, any electrons' heat and a film's interfaces are left out.", "known_error": "It usually reads low, and it failed its check on changes. For about 35 chalcogenide glasses and films at room temperature, it gave a median of about 0.75 of the measured value, and 0.6 to 1.15 for eight in ten. Most bulk selenides read about 0.7, as did Ge₂Sb₂Te₅, the best-measured film, while one laboratory's films and two Te-rich glasses mostly read high. It followed the changes among bulk Ge–Ga–Se glasses, but among like tellurides it did worse than assuming none. Other temperatures are unchecked, and many such glasses soften or crystallise below 600 K.", "at_300_k_w_per_m_k": 0.156, "along_x_y_and_z_at_300_k_w_per_m_k": [0.176, 0.165, 0.129], "by_temperature_w_per_m_k": {"100 K": 0.142, "150 K": 0.15, "200 K": 0.154, "250 K": 0.155, "300 K": 0.156, "400 K": 0.157, "500 K": 0.158, "600 K": 0.158}}, "dielectric_response": {"method": "Perturbation theory in r²SCAN+rVV10 by our DFT code, on one shifted k-point, with the ions' part from the harmonic modes at Γ. One soft mode can dominate that part in a cell.", "known_error": "These weren't checked against measurements, and defect levels in a quenched cell's gap can inflate them. In 99 chalcogenide cells the electronic constant was a median 6% above that of a method in VASP, and the static one 9%. In this cell, the program warned that the k-points may be too few for this response.", "electronic_dielectric_constant": 9.73, "static_dielectric_constant": 16.0, "mean_born_charges_e": {"As": 0.89, "Ga": 2.59, "Sb": 2.79, "Se": -1.63}}, "run_times": ["r²SCAN+rVV10 relaxation, perturbation theory with a field and Allen–Feldman sums in our DFT code (100 atoms): 3,504 s on 16 vCPUs (AMD EPYC)."]}